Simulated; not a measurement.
{"reaction": "ZrCp2Et2 → ZrCp2Et + Et", "what": "Loss of Et from bis(cyclopentadienyl)diethylzirconium as a radical, in the gas", "ligands": {"Cp": "cyclopentadienyl", "Et": "ethyl"}, "about": "Each species is calculated as one uncharged molecule in vacuum, in its lowest form found, whatever its form in a real solid, liquid or vapour. Molecules are chosen to fill series, and some have never been made.", "series": ["Loss of Et from MCp2Et2 as a radical, in the gas", "Loss of X from ZrCp2X2 as a radical, in the gas", "Loss of Et from ZrEtₙCp₄₋ₙ as a radical, in the gas"], "method": {"program": "The DFT code, in Gaussian basis sets, with all electrons and scalar relativity (X2C).", "structures": "Shapes, conformers and spins were searched with the learned potential OrbMol-v2. The lowest few of each spin were then relaxed in PBE0-D3(BJ), which also gave the harmonic vibrations. That used x2c-TZVPPall on C and H, and the energies' basis on other atoms.", "energies": "Single points on those structures, each with a search for lower electronic states, in x2c-TZVPPall (quadruple zeta from K on) with added diffuse functions, and with no counterpoise correction. Open shells are unrestricted, and so is a singlet where that lowers it. Each species has the spin that is lowest in ωB97M-V, which is the main method. ωB97M(2) is a double hybrid. Its second-order term can fail badly for a partly filled d shell, above all in the first row.", "CCSD(T)": "On restricted Hartree–Fock orbitals, in x2c-TZVPPall, plus MP2's change on going to x2c-QZVPPall with added diffuse functions. Hf to Hg instead have cc-pwCVTZ-PP and cc-pwCVQZ-PP, with core potentials. The valence is correlated, with any shells just under it, and the rest is frozen. It isn't extrapolated to a complete basis.", "thermal_terms": "An ideal gas at 1 bar, of rigid rotors with PBE0-D3(BJ)'s unscaled harmonic vibrations. The entropy of modes under about 100 cm⁻¹ is damped by Grimme's formula. Only one conformer counts, so entropies and free energies of floppy molecules are rough. All the methods share these terms, and the spin–orbit shift.", "charges_and_bond_orders": "Intrinsic charges and spin populations come from the DFT code's own form of intrinsic atomic orbitals, and bond orders are Wiberg–Mayer indices in similar orbitals.", "spin_orbit_coupling": "Its shift is that of self-consistent two-component PBE0, in a triple-zeta basis with spin–orbit core potentials on heavy atoms. A light degenerate radical has its first-order lowering instead, and a free F, Cl or Br atom has its hydride's shift plus that lowering (an atom's from the DFT code's built-in PBE atom)."}, "check_against_measurements": "This reaction counts as unchecked, as the check had too few cases like it. On 30 measured transition metals' bond enthalpies (nearly all to F, Cl or methyl, and none of them to Zr or Hf), ωB97M-V is off by a mean of 18 kJ/mol (4.8%), and passes the marks that were set beforehand.", "check_of_the_search": "Of 139 random reactions that were searched again, with 2.5 times the effort and other random starts, 0 of 263 species and 2 of 32 saddles came out over 4 kJ/mol lower. The largest fall in a barrier was 41 kJ/mol (13%). The reaction enthalpies moved by a mean of 0.1 kJ/mol (0.04%). That leaves out 1 whose repeat hadn't ended.", "products_less_reactants": {"enthalpy_at_298_K_kJ_per_mol": {"ωB97M-V": 224.0, "PBE0-D3(BJ)": 208.1, "r²SCAN-D4": 197.7, "ωB97M(2)": 227.7, "CCSD(T)": 226.4}, "agreement": "The 5 values agree on its sign. They span 30 kJ/mol, or 13% of ωB97M-V's.", "its_parts_kJ_per_mol": {"ωB97M-V electronic energy": 237.3, "spin–orbit shift": 0.0, "PBE0-D3(BJ) zero-point energy": -15.7, "heating to 298 K": 2.4}, "PBE0-D3(BJ)_entropy_at_298_K_J_per_mol_K": 199, "ωB97M-V_Gibbs_energy_at_1_bar_kJ_per_mol": {"298 K": 165, "500 K": 124, "700 K": 83}, "D3(BJ)_dispersion's_part_of_PBE0's_value_kJ_per_mol": 20.2}, "the_broken_bond_in_PBE0-D3(BJ)": {"ligand": "Et", "distances_Å": {"Zr–C": 2.277}, "bond_order": 0.8, "relaxed_force_constant_N_per_m": 146, "ligand's_intrinsic_charge_e": -0.36, "ligand's_Bader_charge_e": -0.53, "electronic_energy_to_part_the_unrelaxed_fragments_kJ_per_mol": 301, "their_relaxation_afterwards_kJ_per_mol": {"the rest": -40, "the ligand": -39}}, "ceilings_on_the_rate": {"method": "A rough ceiling, as no path was searched: the equilibrium constant, times the rate at which the two products would rejoin if every collision of hard spheres 5 Å across did so, and at most kT/h. A barrier to rejoining, a change of spin or the need to line up makes the real rate lower, perhaps by powers of ten. It's the forward rate alone, in the high-pressure limit, so a small molecule at a reactor's pressure can be far slower, and a surface far faster. The rates aren't checked against measurements, and an error of 10 kJ/mol changes one 8-fold at 300 °C. The methods share their entropies, whose error can be tenfold too, and isn't in the spread.", "200 °C": {"log10_of_the_rate_per_s": {"ωB97M-V": -4.4, "PBE0-D3(BJ)": -2.6, "r²SCAN-D4": -1.5, "ωB97M(2)": -4.8, "CCSD(T)": -4.7}, "spread_across_methods_in_powers_of_ten": 3.3, "in_ωB97M-V": {"set_by": "the products' parting", "ΔH_kJ_per_mol": 223, "log10_of_the_prefactor_of_exp(−ΔH/RT)_per_s": 20.2}}, "300 °C": {"log10_of_the_rate_per_s": {"ωB97M-V": -0.1, "PBE0-D3(BJ)": 1.4, "r²SCAN-D4": 2.3, "ωB97M(2)": -0.4, "CCSD(T)": -0.3}, "spread_across_methods_in_powers_of_ten": 2.7, "in_ωB97M-V": {"set_by": "the products' parting", "ΔH_kJ_per_mol": 222, "log10_of_the_prefactor_of_exp(−ΔH/RT)_per_s": 20.2}}, "400 °C": {"log10_of_the_rate_per_s": {"ωB97M-V": 2.9, "PBE0-D3(BJ)": 4.1, "r²SCAN-D4": 5.0, "ωB97M(2)": 2.6, "CCSD(T)": 2.7}, "spread_across_methods_in_powers_of_ten": 2.3, "in_ωB97M-V": {"set_by": "the products' parting", "ΔH_kJ_per_mol": 221, "log10_of_the_prefactor_of_exp(−ΔH/RT)_per_s": 20.1}}}, "species": [{"species": "ZrCp2Et2", "name": "bis(cyclopentadienyl)diethylzirconium", "formula": "C14H20Zr", "spin": "singlet", "starts_relaxed": {"by the learned potential": 32, "by DFT, until clearly higher": 2}, "in_PBE0-D3(BJ)": {"bonds_to_the_centre": [{"ligand": "Cp", "count": 1, "binds": "by 5 of its 5 possible donor atoms", "distances_Å": {"Zr–C": [2.519, 2.519, 2.525, 2.532, 2.532]}, "sum_of_those_bonds'_orders": 1.2, "ligand's_intrinsic_charge_e": -0.27}, {"ligand": "Cp", "count": 1, "binds": "by 5 of its 5 possible donor atoms", "distances_Å": {"Zr–C": [2.501, 2.501, 2.537, 2.538, 2.55]}, "sum_of_those_bonds'_orders": 1.19, "ligand's_intrinsic_charge_e": -0.29}, {"ligand": "Et", "count": 2, "distances_Å": {"Zr–C": 2.276}, "bond_order": 0.8, "relaxed_force_constant_N_per_m": 146, "ligand's_intrinsic_charge_e": -0.36}], "angles_degrees": {"C–Zr–C": [99], "C–Zr–Cp": [105], "Cp–Zr–Cp": [132]}, "centre's_charge_e": {"intrinsic": 1.28, "Bader": 2.08}, "dipole_moment_D": 1.34, "highest_filled_level_eV": -6.32, "orbital_gap_eV": 5.18, "zero_point_energy_kJ_per_mol": 780.6, "entropy_at_298_K_J_per_mol_K": 532, "strongest_harmonic_infrared_bands_[cm⁻¹,km/mol]": [[819, 351], [1044, 50], [3014, 154], [3067, 72], [3091, 91]], "atoms_Å": "Zr 0.000 0.000 0.000; C -0.157 -2.100 -1.393; C -0.476 -1.029 -2.250; C -1.699 -0.474 -1.816; C -2.125 -1.193 -0.684; C -1.167 -2.194 -0.416; H 0.717 -2.729 -1.463; H 0.114 -0.688 -3.087; H -2.207 0.363 -2.267; H -3.020 -1.007 -0.111; H -1.200 -2.902 0.399; C 2.433 -0.507 -0.281; C 2.003 -1.229 0.857; C 1.691 -0.300 1.868; C 1.919 0.991 1.355; C 2.385 0.865 0.032; H 2.750 -0.931 -1.221; H 1.933 -2.303 0.940; H 1.321 -0.534 2.854; H 1.737 1.919 1.875; H 2.637 1.677 -0.631; C -1.742 -0.855 2.743; C -1.308 0.289 1.840; H -0.885 -1.397 3.155; H -2.343 -1.591 2.201; H -2.344 -0.523 3.596; H -2.198 0.781 1.419; H -0.802 1.058 2.437; C 0.185 2.383 -2.363; C -0.255 2.056 -0.944; H 1.253 2.194 -2.512; H 0.009 3.429 -2.635; H -0.344 1.772 -3.100; H -1.339 2.222 -0.849; H 0.212 2.758 -0.242"}}, {"species": "ZrCp2Et", "name": "bis(cyclopentadienyl)(ethyl)zirconium", "formula": "C12H15Zr", "spin": "doublet", "⟨S²⟩_in_ωB97M-V": 0.753, "starts_relaxed": {"by the learned potential": 32, "by DFT, until clearly higher": 1}, "in_PBE0-D3(BJ)": {"bonds_to_the_centre": [{"ligand": "Cp", "count": 2, "binds": "by 5 of its 5 possible donor atoms", "distances_Å": {"Zr–C": [2.47, 2.479, 2.492, 2.499, 2.521]}, "sum_of_those_bonds'_orders": 1.31, "ligand's_intrinsic_charge_e": -0.33}, {"ligand": "Et", "count": 1, "distances_Å": {"Zr–C": 2.276}, "bond_order": 0.74, "relaxed_force_constant_N_per_m": 164, "ligand's_intrinsic_charge_e": -0.3}], "angles_degrees": {"C–Zr–Cp": [109], "Cp–Zr–Cp": [138]}, "centre's_charge_e": {"intrinsic": 0.97, "Bader": 1.73}, "centre's_intrinsic_spin_population": 0.89, "dipole_moment_D": 0.66, "highest_filled_level_eV": -3.94, "orbital_gap_eV": 2.94, "zero_point_energy_kJ_per_mol": 609.1, "entropy_at_298_K_J_per_mol_K": 476, "strongest_harmonic_infrared_bands_[cm⁻¹,km/mol]": [[773, 57], [799, 129], [811, 42], [1032, 36], [2429, 35]], "atoms_Å": "Zr 0.000 0.000 0.000; C -0.299 -1.867 -1.590; C -0.435 -0.683 -2.357; C -1.611 -0.030 -1.940; C -2.189 -0.794 -0.907; C -1.384 -1.939 -0.686; H 0.490 -2.595 -1.688; H 0.233 -0.350 -3.136; H -1.984 0.906 -2.323; H -3.093 -0.546 -0.371; H -1.589 -2.742 0.004; C 2.414 0.380 -0.487; C 2.294 -0.908 0.092; C 1.875 -0.757 1.433; C 1.744 0.633 1.676; C 2.086 1.329 0.500; H 2.724 0.597 -1.498; H 2.501 -1.844 -0.403; H 1.733 -1.548 2.153; H 1.431 1.085 2.606; H 2.070 2.399 0.368; C -1.545 1.212 1.681; C -1.037 1.968 0.480; H -1.188 0.117 1.749; H -2.627 1.089 1.712; H -1.208 1.609 2.638; H -1.835 2.293 -0.183; H -0.412 2.816 0.747"}}, {"species": "Et", "name": "ethyl radical", "formula": "C2H5", "smiles": "[CH2]C", "spin": "doublet", "⟨S²⟩_in_ωB97M-V": 0.753}], "run_times": ["search over shapes, conformers and spins, with the learned potential OrbMol-v2, 3 runs (7 to 35 atoms): 14 to 378 s each on 4 vCPUs (AMD EPYC, Intel Xeon).", "PBE0-D3(BJ) relaxations and vibrations, in the DFT code, 2 runs (28 to 35 atoms): 448 to 508 s each on 16 vCPUs (AMD EPYC).", "single points in four functionals, with PBE0's charges and bond orders, in the DFT code, 2 runs (28 to 35 atoms): 340 to 342 s each on 16 vCPUs (AMD EPYC).", "PBE0-D3(BJ) relaxations and vibrations, in the DFT code (7 atoms): 20 s on 4 vCPUs (AMD EPYC).", "single points in four functionals, with PBE0's charges and bond orders, in the DFT code (7 atoms): 19 s on 4 vCPUs (AMD EPYC).", "PBE0 single points without and with spin–orbit coupling, in the DFT code (35 atoms): 53 s on 16 vCPUs (AMD EPYC).", "CCSD(T) in a triple-zeta basis, and MP2 in a quadruple-zeta one, in the DFT code, 2 runs (28 to 35 atoms): 132 to 210 s each on one H200.", "PBE0 single points without and with spin–orbit coupling, in the DFT code (28 atoms): 246 s on 8 vCPUs (AMD EPYC).", "PBE0 single points without and with spin–orbit coupling, in the DFT code (7 atoms): 6 s on 4 vCPUs (AMD EPYC).", "CCSD(T) in a triple-zeta basis, and MP2 in a quadruple-zeta one, in the DFT code (7 atoms): 9 s on 4 vCPUs (AMD EPYC).", "PBE0-D3(BJ) single points of the two unrelaxed fragments, in the DFT code (28 atoms): 51 s on 8 vCPUs (AMD EPYC)."]}